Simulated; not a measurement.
{"formula": "BaMg6Cd2", "space_group": "P4/mmm", "property": "Bader charges", "method": {"name": "r²SCAN, with Bader's analysis of the density", "program": "our DFT code", "known_error": "In our tests on over 100 crystals, our DFT code's and VASP's mean charges of an element differed by 0.01 e in the median, and by about 0.3 e at most, in perchlorates, where our DFT code's match a calculation with all the electrons."}, "notes": ["Sites are numbered by element in the order of the structure's list, and are given only where an element's atoms differ by 0.05 e or more.", "A Bader charge is not an oxidation state: in a salt it's usually smaller, and in an alloy it also counts how the atoms share the space.", "Our own script averages the atoms' charges, and gives any maximum of the density on a bond between two like atoms of a non-metal or metalloid to those atoms.", "Electrons between the atoms, as in an electride, count as an atom's unless the density has a maximum there."], "structure": {"cell": {"a": 4.845, "c": 10.066}, "sites": [["Ba", "1a", 0, 0, 0], ["Mg", "1b", 0, 0, 0.5], ["Mg", "1d", 0.5, 0.5, 0.5], ["Mg", "4i", 0, 0.5, 0.3055], ["Cd", "2h", 0.5, 0.5, 0.1434]], "relaxed_in": "r²SCAN", "starting_structure": "a calculated one from the Alexandria database"}, "values": {"mean_charges_e": {"Ba": 1.2, "Mg": 0.43, "Cd": -1.88}, "charges_of_unlike_sites_e": {"Mg1": -0.82, "Mg2": -0.01, "Mg3": 0.85}, "mean_basin_volumes_Å3": {"Ba": 30.8, "Mg": 19.3, "Cd": 44.9}}, "ground_state": {"method": "r²SCAN", "program": "our DFT code", "energy_above_hull_meV_per_atom": 28, "magnetic_order": "none"}, "run_times": {"this_property": ["Our DFT code, r²SCAN single point with Bader charges (9 atoms, 384 k-points): 19 s on 4 vCPUs (Intel Xeon)."]}}